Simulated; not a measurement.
{"formula": "C12H10Cl2N6O8", "space_group": "P-1", "property": "spin–orbit splittings at the band edges", "method": {"name": "r²SCAN with spin–orbit coupling", "program": "dft", "known_error": "In our tests on 11 semiconductors with no atom heavier than tellurium, r²SCAN's split-off energies were typically 5% under the measured ones (in Carrier and Wei, arXiv:cond-mat/0403409), while its gaps are usually too narrow, and its spin splittings have had only one test against measurement (Sakano et al., arXiv:1205.3005)."}, "notes": ["The bands, and so the gap, were made self-consistent with spin–orbit coupling, with no atom moved.", "The crystal has an inversion, which with time reversal keeps every level twofold, so no band's spins are split.", "Coordinates of k are in the reciprocal axes of the conventional cell."], "caution": "The crystal's structure or ground state is in some doubt; see the notes after the results.", "values": {"r²SCAN_gap_without_the_coupling_eV": 1.68, "r²SCAN_gap_with_the_coupling_eV": 1.69, "valence_top_at": "zone-boundary point k = (0.5, 0, 0)", "conduction_bottom_at": "near k = (0.5, −0.08, 0.42)", "valence_spin_splitting_meV": 0, "valence_spin_splitting_coefficient_α_eV_Å": 0, "conduction_spin_splitting_meV": 0, "conduction_spin_splitting_coefficient_α_eV_Å": 0}, "structure": {"cell": {"a": 5.406, "b": 8.479, "c": 8.635, "alpha": 86.99, "beta": 87.43, "gamma": 84.06}, "sites": [["C", "2i", 0.0793, 0.3971, 0.164], ["C", "2i", 0.1086, 0.2339, 0.1551], ["C", "2i", 0.1184, 0.5332, 0.7468], ["C", "2i", 0.2347, 0.7914, 0.6713], ["C", "2i", 0.2786, 0.6284, 0.6646], ["C", "2i", 0.3779, 0.9025, 0.5792], ["H", "2i", 0.0202, 0.9763, 0.7737], ["H", "2i", 0.1475, 0.4053, 0.7402], ["H", "2i", 0.2101, 0.4666, 0.1001], ["H", "2i", 0.2525, 0.1708, 0.0847], ["H", "2i", 0.4342, 0.5789, 0.5941], ["O", "2i", 0.0656, 0.8371, 0.1445], ["O", "2i", 0.3492, 0.6823, 0.3058], ["O", "2i", 0.421, 0.6925, 0.0331], ["O", "2i", 0.4654, 0.9185, 0.1763], ["N", "2i", 0.0456, 0.8546, 0.7628], ["N", "2i", 0.263, 0.0478, 0.5476], ["N", "2i", 0.3889, 0.1488, 0.4662], ["Cl", "2i", 0.3282, 0.7819, 0.1652]], "relaxed_in": "r²SCAN+rVV10", "starting_structure": "a measured one from the Crystallography Open Database"}, "ground_state": {"method": "r²SCAN+rVV10", "program": "dft", "energy_above_hull_meV_per_atom": 697, "magnetic_order": "none"}, "notes_on_the_results": {"notes": ["Without the coupling, neither edge is a threefold level that lies clear of the other bands, so no split-off energy is given.", "The remaining notes are on the crystal's structure and ground state.", "Its volume ends 6% smaller than in the measured structure from which it began. The calculation leaves out thermal and zero-point expansion.", "In our tests on crystals of molecules, so narrow a gap in r²SCAN+rVV10 was typically 25 to 40% narrower than HSE06's, which may itself be too narrow."]}, "run_times": {"this_property": ["r²SCAN single point, 2 runs (38 atoms): 6 s (24 k-points) and 15 s (112 k-points) on 16 vCPUs (AMD EPYC).", "r²SCAN single point with band energies, 2 runs (38 atoms, 24 k-points): 15 s (bands at 30 k-points) and 24 s (bands at 108 k-points) on 16 vCPUs (Intel Xeon).", "r²SCAN+SOC single point with band energies (38 atoms, 24 k-points, with a search for the band edges over many further k-points): 15 s on 16 vCPUs (AMD EPYC).", "Together these used 20 vCPU-minutes."]}}